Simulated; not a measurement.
{"formula": "Lu2Si2O7", "space_group": "C2/m", "property": "dielectric response", "method": {"name": "r²SCAN perturbation theory, at 0 K", "program": "dft", "known_error": "In our tests against measurements, in r²SCAN, electronic permittivities of main-group and closed-shell compounds were typically 4% too high (65 crystals), and static ones under 20 were 4% off (85, mostly measured at room temperature)."}, "notes": ["The indices and the reflectance, at normal incidence, hold well below the gap and above the vibrations, and the polarisability is by Clausius and Mossotti's relation. A single permittivity is a mean over directions, and the single index and the reflectance follow from the mean electronic permittivity. The principal indices are listed lowest first, and the birefringence is their spread.", "Tensors have x along a and y in the plane of a and b, and a Born tensor is that of the atom at its site's listed position, with a row for each direction of the field. An element's sites are numbered in the structure's order.", "The listed frequencies are harmonic, at Γ and transverse, with each degenerate set given once. Stability away from Γ wasn't calculated.", "The remaining notes are on the crystal's structure and ground state.", "The gap in r²SCAN is typically 20 to 30% too narrow, by our tests."], "structure": {"cell": {"a": 6.758, "b": 8.83, "c": 4.727, "beta": 102.08}, "sites": [["Lu", "4g", 0, 0.3075, 0], ["Si", "4i", 0.22, 0, 0.4114], ["O", "2c", 0, 0, 0.5], ["O", "4i", 0.3846, 0, 0.7154], ["O", "8j", 0.2362, 0.1516, 0.2197]], "relaxed_in": "r²SCAN", "starting_structure": "a measured one from the Crystallography Open Database"}, "values": {"static_permittivity": 8.46, "electronic_permittivity": 3.1, "ionic_permittivity": 5.36, "refractive_index": 1.76, "principal_refractive_indices": [1.725, 1.77, 1.788], "birefringence": 0.063, "reflectance_below_the_gap": 0.076, "electronic_polarisability_Å3_per_formula_unit": 13.6, "static_permittivity_tensor": [[9.23, 0, -0.34], [0, 8.26, 0], [-0.34, 0, 7.88]], "electronic_permittivity_tensor": [[3.19, 0, 0.04], [0, 3.13, 0], [0.04, 0, 2.98]], "born_charges_e": [{"site": "Lu", "mean": 3.64, "tensor": [[3.92, 0, 0.14], [0, 3.8, 0], [0.17, 0, 3.2]]}, {"site": "Si", "mean": 3.5, "tensor": [[3.59, 0, -0.04], [0, 3.28, 0], [-0.1, 0, 3.63]]}, {"site": "O1", "mean": -1.98, "tensor": [[-3.26, 0, 0.57], [0, -1.23, 0], [0.51, 0, -1.45]]}, {"site": "O2", "mean": -2.09, "tensor": [[-1.67, 0, -0.64], [0, -2.08, 0], [-0.54, 0, -2.51]]}, {"site": "O3", "mean": -2.03, "tensor": [[-2.11, 0.12, 0.13], [0.22, -2.19, 0.71], [0.11, 0.69, -1.8]]}], "infrared_active_frequencies_cm-1": [139, 164, 205, 224, 250, 307, 379, 468, 492, 495, 567, 847, 887, 911, 1106], "permittivity_that_each_adds": [0.42, 0.32, 1.06, 0.23, 0.88, 0.59, 0.16, 0.21, 0.13, 0.53, 0.06, 0.1, 0.28, 0.3, 0.09], "other_optical_frequencies_cm-1": [91, 145, 156, 198, 281, 363, 373, 412, 434, 482, 519, 668, 923, 923, 950], "highest_polar_longitudinal_frequency_cm-1": 1172}, "measured": ["Measured on Lu2Si2O7 (C2/m): refractive index 1.74 (Ce-doped)."], "ground_state": {"method": "r²SCAN", "program": "dft", "energy_above_hull_meV_per_atom": 0, "magnetic_order": "none"}, "notes_on_the_results": {"notes": ["Of the 5.36 that the ions add to the mean permittivity, 1.06 comes from the vibration at 205 cm⁻¹ (kinetic energy 43% O, 32% Lu and 25% Si), 0.88 from that at 250 cm⁻¹ (63% O, 23% Lu and 14% Si) and 0.59 from that at 307 cm⁻¹ (71% O, 16% Lu and 12% Si). The lowest vibration that adds 0.1 or more is at 139 cm⁻¹ (83% O and 11% Lu), and adds 0.42. The polar vibrations' mean frequency, weighted by what each adds and taken over inverse squares, is 245 cm⁻¹.", "The lowest optical vibration's kinetic energy is 96% Lu, and the highest one's 87% O and 13% Si.", "The structure's symmetry forbids piezoelectricity."]}, "run_times": {"this_property": ["r²SCAN DFPT Γ-point phonons, permittivity and Born charges with their ground state (11 atoms, 75 k-points): 2.7 min on 16 vCPUs (AMD EPYC)."]}}